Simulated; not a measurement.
{"formula": "Mg2Cu", "space_group": "Fddd", "property": "relaxed structure and ground state", "method": {"name": "rVV10", "program": "VASP 6.6.1", "in_general": "The crystal is relaxed with density functional theory in VASP, a plane-wave PAW code, using rVV10, a nonlocal van der Waals functional, with spin. DFT starts from a learned potential's guess (PET-MAD or PET-OMat) where that lies near the starting structure, and from the starting structure too where the guess goes far. A few collinear magnetic orders are tried wherever a moment survives, and the relaxation keeps the starting symmetry unless such an order lowers it. All this is at 0 K, for perfectly ordered crystals, without zero-point energy, spin–orbit coupling or a Hubbard U. VASP gives the energies, forces and stresses, and our own optimiser moves the atoms and the cell, with the stress corrected for the finite cutoff."}, "structure": {"origin_choice": 2, "cell": {"a": 5.268, "b": 9.037, "c": 18.338}, "sites": [["Mg", "16f", 0.125, 0.2916, 0.125], ["Mg", "16g", 0.125, 0.125, 0.5421], ["Cu", "16g", 0.125, 0.125, 0.2515]], "relaxed_in": "rVV10", "starting_structure": "a measured one from the Crystallography Open Database", "before_relaxation": {"space_group": "Fddd", "origin_choice": 2, "cell": {"a": 5.284, "b": 9.07, "c": 18.25}, "sites": [["Mg", "16f", 0.125, 0.286, 0.125], ["Mg", "16g", 0.125, 0.125, 0.536], ["Cu", "16g", 0.125, 0.125, 0.253]]}}, "values": {"volume_Å3_per_atom": 18.19, "density_g_per_cm3": 3.41, "formation_energy_eV_per_atom": -0.111, "band_gap_eV": 0.0, "magnetic_order": "none"}, "measured": ["Measured at an unlisted temperature: a = 5.284 Å, b = 9.070 Å and c = 18.250 Å (Zeitschrift für Metallkunde 42, 321, 1951; COD 1525235). The relaxed volume is 0.2% smaller. In the measured cell, the relaxed fractional coordinates put every atom within 0.12 Å of its measured place."], "notes_on_the_results": {"notes": ["Relaxed Mg₂Cu: space group Fddd, 12 atoms in the primitive cell, 18.19 Å³ per atom, 3.41 g/cm³", "Neighbours: Mg1 has 4 Cu (2 at 2.73 and 2 at 2.77 Å) and 11 Mg at 3.01 to 3.42 Å. Mg2 has 4 Cu (2 at 2.72 and 2 at 2.75 Å) and 11 Mg at 3.04 to 3.42 Å. Cu has 2 Cu at 2.62 Å and 8 Mg at 2.72 to 2.77 Å.", "Formation energy: −0.111 eV per atom, from hcp Mg (space group P6_3/mmc) and fcc Cu (space group Fm-3m).", "Magnetism: no moments. No lower state came from starting with parallel spins.", "Band gap (rVV10): none, so it is a metal. The density of states at the Fermi level, averaged over about 0.1 eV, is 0.31 per eV per atom."]}, "run_times": {"this_calculation": ["VASP, rVV10 single point, 4 runs (12 atoms): from 96 s (135 k-points, light settings) to 4.1 min (135 k-points, spin-polarised, light settings) on 16 vCPUs (AMD EPYC), summing to 11 min.", "The learned potential PET-OMat, finite-difference Hessian to precondition DFT's relaxation, 2 runs (12 atoms): 8 to 10 s each on 4 vCPUs (AMD EPYC).", "VASP, rVV10 relaxation, 2 runs (12 atoms): 9.3 min (256 k-points, 4 steps) and 9.8 min (96 k-points, 6 steps) on 16 vCPUs.", "VASP, rVV10 single point with band energies (12 atoms, 256 k-points, bands at 96 k-points): 4.5 min on 16 vCPUs (Intel Xeon).", "Together these used 9.2 vCPU-hours."]}}